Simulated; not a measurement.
{"material": "amorphous SiO₂/largely crystalline HfO₂ with an oxide layer of Zr, at 10.9×10¹⁴ cations/cm²", "family": "thinner and thicker dipole layers between amorphous silica and largely crystalline hafnia", "design": {"dopant": "Zr", "codopant": null, "share": 50, "cations": 12}, "added_cations_1e14_per_cm2": {"Zr": 10.88}, "method": "Learned potentials made this structure. NEP89 quenched the two films, and PET-MAD relaxed them, and then, with every mass set to 25 u, melted the middle of the stack at 5000 K, held it at 3200 K for 4.5 ps, cooled it to 1400 K in 9 ps and then to 100 K, and relaxed it. r²SCAN at 500 eV (PAW, Γ point, dipole correction) then relaxed it for up to 12 steps, towards 0.12 eV/Å. Atoms tagged 0 stayed where the potentials put them, and those tagged 2 moved as one body. The undoped stacks' and crystalline oxides' values were calculated beforehand in the DFT code, with the same PAW files. A threshold shift is the vacuum step of a blank, which is the same stack with a layer of HfO₂, less this stack's. The blank's layer has as many cations as this one. What HSE06 adds to the blank is taken from a blank with eight. No cell was tested for whether bonds still join the silica to the hafnia.", "check_against_measurements": "At this dose the method failed its check. With La, Al and Y, mean shifts from the blank were 0.37 V off, where predicting no shift gives 0.29, though the three came out in the measured order. From the stack with no layer, which wasn't the check's zero, they were 0.20 V off. The measured values were interpolated or scaled from other doses, and the other elements and quantities are unchecked at this one. No measured shift was compared for Zr.", "limits": "There is no silicon channel, gate metal or fixed charge, and the layer was put at the interface by hand. The potentials have no explicit long-range electrostatics. PET-MAD's energies favour large dipoles more than r²SCAN's do, so it probably exaggerates differences between layers. The slab's free faces can set its gap. The melt's height is fixed by an assumed volume for each oxide, which the added thickness mostly repeats.", "note": "This is one small glass. Its step scatters from glass to glass by 0.6 to 1.2 V, depending on the layer, so only the mean of many is a prediction. A state's shares are as the DFT code divides it among the atoms, and another division would give other shares.", "zero_of_the_shifts": "The blank only adds HfO₂ to HfO₂, which should shift nothing, yet its vacuum step lies 0.41 ± 0.05 V from that of the stack with no layer, for an unknown cause. So the zero of these shifts is unsure by about that much, and those from the blank were mostly more negative than the measured ones. This layer's mean shift is negative from the blank and positive from the stack with no layer, so the calculation doesn't show which way it moves a threshold.", "threshold_shift_of_all_cells_V": {"mean": -0.118, "standard_error": 0.066, "cells": 128, "mean_from_the_stack_with_no_layer": 0.292}, "r2SCAN": {"vacuum_step_hafnia_less_silica_eV": -1.725, "slab_gap_eV": 4.241, "highest_filled_state_shares": {"Si": 0.02, "O": 0.94, "Hf": 0.0, "Zr": 0.05}, "lowest_empty_state_shares": {"Si": 0.01, "O": 0.32, "Hf": 0.04, "Zr": 0.63}, "threshold_shift_V": -0.072, "largest_force_left_eV_per_angstrom": 0.239, "dopants": {"Zr": {"effective_coordination_number": 5.05, "oxygen_bond_angstrom": 2.074, "share_of_its_oxygens_on_Si": 0.35, "share_of_its_oxygens_on_Hf": 0.62}}, "Si_O_Si_bridges": 39, "oxygens_on_one_Si": 18, "O_O_bonds": 0}, "structure_from_the_learned_potentials": {"cell_angstrom": [10.5, 10.5, 31.0], "elements": "Si O Si O O O O Si Si Si O Si Si O O O O O Si O O O Si Si O O Si O O Si Si O Si O O O O O Si O O Si O O O O O Si Si O O O O Si Si O O O O O O Si Si O O O O Si O Si O O O Hf Hf O Hf Hf O Hf Hf O O O O O O O O O Hf Hf Hf O O O O O O O Hf Hf Hf Hf O O O O Hf O O O Hf O O Hf O O O O O Hf O O O O O Hf O O O O Hf O Hf Hf Hf Hf O O O O O Hf O Zr Zr Zr Zr O O O Zr O O O Zr O O Zr Zr O O O O O Zr O O O Zr O O O Zr O O Zr O O", "tags": "111110010000110110011101010101100001001110000101001011000001110010111011222111211211211111222111121211121212111112122212112122121112111112111221111111111111111111111111111111111111", "positions_angstrom": [[5.308, 7.501, 11.194], [2.074, 9.047, 13.054], [1.602, 4.227, 10.771], [4.01, 5.043, 14.569], [7.273, 0.977, 9.703], [4.228, 0.771, 6.115], [3.615, 0.023, 8.47], [10.434, 6.619, 10.268], [8.544, 1.323, 6.231], [1.654, 8.799, 6.736], [7.317, 7.693, 6.213], [6.32, 3.353, 6.268], [6.647, 5.326, 9.642], [7.274, 3.81, 9.736], [10.498, 6.438, 8.657], [6.483, 6.313, 10.998], [9.014, 7.02, 10.863], [3.289, 8.769, 6.566], [4.272, 9.977, 7.085], [4.717, 7.369, 12.724], [3.49, 0.542, 12.011], [9.916, 5.098, 13.68], [1.027, 1.058, 5.947], [6.479, 2.383, 9.331], [3.034, 5.487, 8.132], [5.085, 2.117, 10.161], [7.544, 6.204, 6.855], [1.046, 7.583, 11.019], [8.376, 9.32, 8.096], [4.672, 1.718, 11.682], [0.171, 0.884, 10.82], [3.107, 3.1, 7.242], [0.102, 6.146, 7.077], [7.594, 2.522, 5.683], [7.888, 10.376, 5.816], [6.789, 0.534, 14.926], [9.104, 5.886, 6.548], [1.35, 9.315, 8.277], [2.133, 0.18, 12.904], [9.698, 10.327, 10.058], [0.219, 5.113, 10.906], [2.081, 4.222, 7.777], [1.308, 1.248, 7.552], [0.946, 4.78, 6.769], [2.177, 1.953, 5.169], [1.514, 3.418, 12.193], [8.712, 1.345, 7.876], [6.076, 1.971, 15.388], [7.343, 9.203, 6.816], [6.665, 4.953, 6.275], [6.992, 3.289, 15.314], [1.139, 9.95, 5.688], [5.941, 1.076, 12.457], [3.784, 5.74, 9.536], [8.544, 0.18, 9.0], [5.803, 9.532, 7.207], [6.145, 2.661, 7.746], [0.892, 7.412, 6.427], [7.179, 6.339, 8.434], [9.883, 2.263, 10.865], [1.536, 3.655, 9.233], [1.181, 7.735, 12.648], [2.012, 0.276, 8.664], [4.918, 3.121, 5.431], [2.91, 5.179, 10.777], [10.025, 1.533, 5.587], [1.615, 0.869, 10.071], [7.252, 7.652, 14.972], [5.129, 4.909, 9.31], [3.613, 2.255, 5.942], [4.227, 7.238, 9.996], [2.068, 6.515, 13.343], [2.143, 9.609, 23.982], [9.149, 7.938, 25.113], [0.41, 5.501, 23.504], [0.408, 6.406, 21.601], [9.166, 2.622, 22.891], [0.286, 2.149, 15.836], [9.158, 4.512, 24.01], [3.801, 5.67, 19.501], [5.699, 7.921, 21.448], [7.399, 6.693, 25.241], [9.135, 1.716, 20.936], [0.46, 8.963, 21.77], [5.647, 1.546, 24.687], [3.865, 8.834, 21.744], [7.492, 8.797, 21.779], [7.291, 6.187, 17.56], [2.378, 7.195, 19.494], [5.828, 1.836, 20.846], [3.89, 0.21, 24.52], [7.391, 0.21, 24.531], [5.646, 7.946, 25.106], [9.706, 3.457, 16.964], [3.918, 3.577, 22.47], [8.884, 4.242, 20.017], [2.164, 1.928, 16.84], [3.901, 9.132, 25.823], [4.51, 2.127, 14.98], [9.149, 1.542, 24.703], [0.405, 0.319, 20.754], [2.308, 8.142, 17.582], [2.24, 2.356, 18.84], [3.909, 5.504, 23.503], [3.829, 6.191, 21.502], [2.148, 1.546, 24.685], [7.409, 3.56, 22.506], [2.138, 7.039, 23.306], [5.829, 2.422, 18.918], [3.962, 1.02, 22.664], [9.239, 9.728, 20.21], [2.531, 4.239, 19.041], [2.152, 2.631, 22.886], [5.66, 4.518, 24.0], [7.241, 6.14, 21.541], [0.388, 0.208, 24.53], [5.64, 7.038, 23.3], [3.899, 6.691, 25.244], [7.352, 3.674, 18.055], [0.395, 9.128, 25.831], [2.21, 1.82, 20.898], [7.511, 0.174, 20.808], [7.388, 9.131, 25.831], [2.157, 9.868, 20.074], [2.158, 4.516, 24.001], [0.4, 6.687, 25.25], [7.4, 0.985, 22.692], [7.414, 5.502, 23.502], [0.414, 3.587, 22.472], [7.562, 1.184, 18.884], [5.923, 1.464, 16.98], [5.648, 9.611, 23.971], [8.084, 4.65, 16.339], [7.325, 9.005, 18.071], [7.335, 5.416, 19.6], [9.31, 7.807, 21.357], [5.663, 2.613, 22.888], [2.145, 7.941, 25.111], [9.808, 2.277, 14.164], [2.178, 1.12, 14.27], [0.426, 1.042, 22.684], [9.152, 7.035, 23.305], [9.143, 9.605, 23.985], [2.085, 7.828, 21.373], [1.39, 3.975, 15.108], [5.599, 7.845, 17.719], [3.105, 3.36, 13.983], [0.682, 5.889, 14.97], [7.677, 0.08, 16.82], [10.279, 7.53, 13.451], [5.822, 9.012, 11.219], [8.774, 6.975, 19.567], [5.743, 9.736, 13.121], [0.644, 0.446, 12.298], [8.246, 8.585, 15.863], [4.19, 9.27, 17.478], [3.819, 6.953, 14.469], [5.686, 9.786, 20.316], [4.158, 3.071, 12.365], [9.739, 3.382, 12.534], [9.102, 2.642, 18.95], [5.733, 7.613, 15.608], [4.016, 6.583, 17.671], [8.113, 4.465, 12.186], [1.909, 9.758, 16.415], [9.43, 0.825, 16.689], [8.487, 6.308, 12.675], [9.741, 6.089, 16.439], [7.256, 8.256, 13.466], [2.194, 7.081, 15.862], [3.897, 0.226, 20.768], [0.348, 8.272, 17.971], [4.033, 1.442, 18.912], [0.377, 1.622, 19.007], [9.082, 7.646, 17.674], [5.673, 7.006, 19.629], [7.674, 6.099, 14.759], [3.433, 0.285, 16.016], [5.442, 4.339, 19.555], [4.274, 9.623, 14.522]]}, "structure_after_r2SCAN": {"cell_angstrom": [10.5, 10.5, 31.0], "elements": "Si O Si O O O O Si Si Si O Si Si O O O O O Si O O O Si Si O O Si O O Si Si O Si O O O O O Si O O Si O O O O O Si Si O O O O Si Si O O O O O O Si Si O O O O Si O Si O O O Hf Hf O Hf Hf O Hf Hf O O O O O O O O O Hf Hf Hf O O O O O O O Hf Hf Hf Hf O O O O Hf O O O Hf O O Hf O O O O O Hf O O O O O Hf O O O O Hf O Hf Hf Hf Hf O O O O O Hf O Zr Zr Zr Zr O O O Zr O O O Zr O O Zr Zr O O O O O Zr O O O Zr O O O Zr O O Zr O O", "tags": "111110010000110110011101010101100001001110000101001011000001110010111011222111211211211111222111121211121212111112122212112122121112111112111221111111111111111111111111111111111111", "positions_angstrom": [[5.405, 7.494, 11.198], [2.212, 9.058, 13.02], [1.609, 4.253, 10.726], [4.302, 5.076, 14.606], [7.268, 0.97, 9.694], [4.228, 0.771, 6.115], [3.615, 0.023, 8.47], [10.523, 6.71, 10.247], [8.544, 1.323, 6.231], [1.654, 8.799, 6.736], [7.317, 7.693, 6.213], [6.32, 3.353, 6.268], [6.672, 5.311, 9.629], [7.294, 3.798, 9.727], [10.498, 6.438, 8.657], [6.56, 6.284, 10.999], [9.127, 7.168, 10.846], [3.289, 8.769, 6.566], [4.272, 9.977, 7.085], [4.928, 7.466, 12.778], [3.509, 0.559, 11.848], [9.784, 4.881, 14.079], [1.027, 1.058, 5.947], [6.495, 2.382, 9.313], [3.034, 5.487, 8.132], [5.072, 2.15, 10.086], [7.544, 6.204, 6.855], [1.232, 7.615, 10.936], [8.376, 9.32, 8.096], [4.675, 1.729, 11.594], [0.159, 0.84, 10.83], [3.107, 3.1, 7.242], [0.102, 6.146, 7.077], [7.594, 2.522, 5.683], [7.888, 10.376, 5.816], [7.176, 0.501, 14.578], [9.104, 5.886, 6.548], [1.35, 9.315, 8.277], [2.234, 0.19, 12.815], [9.691, 10.293, 10.057], [0.288, 5.228, 10.968], [2.081, 4.222, 7.777], [1.308, 1.248, 7.552], [0.946, 4.78, 6.769], [2.177, 1.953, 5.169], [1.485, 3.363, 12.064], [8.712, 1.345, 7.876], [6.481, 1.942, 15.041], [7.343, 9.203, 6.816], [6.665, 4.953, 6.275], [7.377, 3.258, 14.954], [1.139, 9.95, 5.688], [5.968, 1.109, 12.344], [3.813, 5.742, 9.526], [8.544, 0.18, 9.0], [5.803, 9.532, 7.207], [6.145, 2.661, 7.746], [0.892, 7.412, 6.427], [7.179, 6.339, 8.434], [9.806, 2.181, 10.928], [1.467, 3.69, 9.206], [1.473, 7.686, 12.553], [2.012, 0.276, 8.664], [4.918, 3.121, 5.431], [2.946, 5.146, 10.749], [10.025, 1.533, 5.587], [1.576, 0.909, 10.041], [7.539, 7.784, 14.76], [5.154, 4.916, 9.288], [3.613, 2.255, 5.942], [4.267, 7.216, 10.054], [2.404, 6.532, 13.286], [2.494, 9.407, 23.587], [9.5, 7.735, 24.718], [0.761, 5.299, 23.109], [0.767, 6.254, 21.218], [9.524, 2.427, 22.489], [0.692, 1.989, 15.628], [9.51, 4.309, 23.615], [4.198, 5.604, 19.015], [6.043, 7.759, 21.1], [7.751, 6.49, 24.846], [9.517, 1.563, 20.541], [0.926, 8.84, 21.29], [5.999, 1.343, 24.292], [4.177, 8.71, 21.308], [7.828, 8.638, 21.4], [7.687, 6.133, 17.261], [2.784, 7.118, 19.079], [6.117, 1.655, 20.453], [4.242, 0.008, 24.125], [7.743, 0.007, 24.136], [5.998, 7.744, 24.711], [10.131, 3.42, 16.677], [4.269, 3.387, 22.092], [9.237, 4.121, 19.669], [2.684, 2.232, 16.48], [4.253, 8.93, 25.428], [4.882, 2.113, 14.796], [9.501, 1.339, 24.308], [0.772, 0.206, 20.306], [2.452, 8.435, 17.458], [2.621, 2.352, 18.513], [4.261, 5.302, 23.108], [4.166, 6.027, 21.086], [2.5, 1.343, 24.29], [7.762, 3.355, 22.125], [2.49, 6.836, 22.911], [6.204, 2.34, 18.539], [4.314, 0.815, 22.269], [9.584, 9.605, 19.89], [2.851, 4.221, 18.756], [2.512, 2.432, 22.51], [6.011, 4.316, 23.605], [7.503, 5.937, 21.171], [0.74, 0.005, 24.135], [5.992, 6.836, 22.905], [4.251, 6.488, 24.848], [7.739, 3.578, 17.676], [0.746, 8.925, 25.436], [2.604, 1.654, 20.524], [7.846, 0.018, 20.402], [7.74, 8.928, 25.436], [2.537, 9.824, 19.422], [2.51, 4.313, 23.606], [0.751, 6.484, 24.854], [7.743, 0.795, 22.293], [7.766, 5.3, 23.107], [0.774, 3.399, 22.08], [7.906, 1.094, 18.547], [6.332, 1.396, 16.63], [6.0, 9.408, 23.576], [8.547, 4.657, 15.917], [7.68, 8.994, 17.793], [7.698, 5.283, 19.203], [9.704, 7.718, 21.024], [6.012, 2.417, 22.503], [2.497, 7.739, 24.716], [10.062, 2.102, 14.076], [2.362, 1.165, 14.148], [0.794, 0.845, 22.281], [9.504, 6.832, 22.91], [9.494, 9.403, 23.59], [2.465, 7.572, 21.005], [1.62, 3.974, 14.833], [5.885, 7.959, 17.543], [3.417, 3.371, 14.069], [0.94, 5.875, 14.783], [8.051, 0.04, 16.495], [10.563, 7.252, 13.308], [5.931, 9.004, 11.101], [9.109, 6.873, 19.311], [5.952, 9.74, 12.984], [0.71, 0.368, 12.27], [8.655, 8.618, 15.591], [4.447, 9.322, 17.265], [4.106, 6.977, 14.611], [6.025, 9.594, 19.856], [4.17, 3.081, 12.307], [9.921, 3.314, 12.558], [9.458, 2.566, 18.539], [6.063, 7.911, 15.44], [4.502, 6.521, 17.178], [8.341, 4.482, 12.068], [2.125, 10.141, 16.39], [9.778, 0.805, 16.532], [8.643, 6.27, 12.587], [10.13, 6.139, 16.312], [7.541, 8.333, 13.245], [2.356, 7.25, 15.768], [4.255, 0.083, 20.321], [0.546, 8.452, 17.847], [4.39, 1.371, 18.432], [0.787, 1.583, 18.606], [9.356, 7.635, 17.456], [6.01, 6.887, 19.284], [7.787, 6.204, 14.581], [3.835, 0.415, 15.919], [5.784, 4.232, 19.143], [4.494, 9.772, 14.408]]}, "run_times": ["melt and quench of 2 cells with the learned potential PET-MAD, 64 runs (180 atoms): 3,702 to 5,894 s each on 4 vCPUs (AMD EPYC, Intel Xeon).", "r²SCAN relaxation, 128 runs (180 atoms): 91 to 1,520 s each on 16 vCPUs (AMD EPYC, Intel Xeon).", "HSE06 single point, 4 runs (180 atoms): 464 to 622 s each on 16 vCPUs (AMD EPYC)."]}